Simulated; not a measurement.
{"formula": "CsTi3Bi5", "space_group": "P6/mmm", "property": "the elastic constants, and the bulk, shear and Young's moduli, in a hybrid", "method": {"name": "small strains in a hybrid, starting from the crystal as relaxed in B3LYP", "program": "dft", "run_in": "B3LYP", "in_general": "The crystal is strained slightly along each independent direction, in the hybrid that relaxed it and its own magnetic order. Each cell's atoms are relaxed on a coarse k-mesh, and r²SCAN's change of stress on a fine one corrects for that, except in a magnetic or correlated insulator, or where a strain nearly closes r²SCAN's gap. The moduli are Hill's means at 0 K. The DFT code relaxes the crystal and each strained cell's atoms, and gives the stresses. Our own scripts combine them and fit the constants.", "caveats": ["Those differ slightly, which adds to the error of any difference between the runs, and can by itself fail a check."]}, "caution": "Some of these results are doubtful; see the notes after them.", "structure": {"cell": {"a": 5.83, "c": 10.401}, "sites": [["Cs", "1a", 0, 0, 0], ["Ti", "3g", 0.5, 0, 0.5], ["Bi", "1b", 0, 0, 0.5], ["Bi", "4h", "1/3", "2/3", 0.2622]], "relaxed_in": "B3LYP", "starting_structure": "a calculated one from the Open Quantum Materials Database"}, "values": {"bulk_modulus_in_GPa": 22, "shear_modulus_in_GPa": null, "Young's_modulus_in_GPa": null}, "notes_on_the_results": {"notes": ["There are no reliable elastic constants in B3LYP. The stiffness against some strain depends too strongly on the k-mesh. With 75 k-points on the coarse mesh in place of 48, the bulk and shear moduli are 22.3 and 7.9 GPa, and single strains' stiffnesses move by up to 52%.", "A linear fit to the stresses all the same gives, in GPa, C₁₁ = 77.2, C₁₂ = 25.2, C₁₃ = 8.3, C₃₃ = 17.7, C₄₄ = 3.9 (atoms relaxed under strains of about 2%, x along a and y in the plane of a and b). Hill's mean of those gives a bulk modulus of 22.2 GPa and a shear modulus of 11.3 GPa. These numbers may be far off, and don't count as results.", "Of them, the bulk modulus does hold on both meshes."], "on_the_method": {"caveats": ["There are no reliable elastic constants in B3LYP. The stiffness against some strain depends too strongly on the k-mesh. With 75 k-points on the coarse mesh in place of 48, the bulk and shear moduli are 22.3 and 7.9 GPa, and single strains' stiffnesses move by up to 52%."]}}, "run_times": {"this_calculation": ["r²SCAN relaxation in a fixed cell for the elastic constants, 5 runs (9 atoms, 600 k-points): from 16 s (3 steps) to 2.8 min (5 steps) on 16 vCPUs, summing to 7.0 min.", "B3LYP relaxation in a fixed cell for the elastic constants, 4 runs (9 atoms, 48 k-points, 6 steps): 2.1 to 9.2 min each on 16 vCPUs, summing to 20 min.", "r²SCAN single point for the elastic constants, 8 runs (9 atoms): from 12 s (48 k-points) to 22 s (75 k-points) on 4 vCPUs (Intel Xeon), summing to 2.1 min.", "r²SCAN single point for the elastic constants, 2 runs (9 atoms, 600 k-points): 47 to 48 s each on 4 vCPUs (Intel Xeon).", "r²SCAN single point for the elastic constants, 2 runs (9 atoms, 600 k-points): 30 to 39 s each on 16 vCPUs (Intel Xeon).", "B3LYP single point for the elastic constants, 4 runs (9 atoms, 75 k-points): 71 s to 6.5 min each on 16 vCPUs, summing to 13 min.", "Together these used 11 vCPU-hours."]}}